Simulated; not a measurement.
{"material": "Pt(111) on BaO(110) (rock salt structure)", "family": "metal films on oxides and halides", "design": {"metal": "Pt(111)", "substrate": "BaO(110)"}, "interface": "Pt(111) on BaO(110) (rock salt structure)", "metal_structure": "fcc", "model": "A clean film on a clean face, at 0 K. It is strained to a common cell with at least six of its atoms to a layer, and never to a smaller one or a multiple of that, even where the two lattices match, so it usually meets the face at many different sites. The work of adhesion is the work to part them, or twice the metal's surface energy if that is less. The contact angle follows from it by the Young–Dupré equation.", "method": "r²SCAN+rVV10 with PAW at 450 eV, in the DFT code. The learned potential PET-MAD searched for the face's reconstruction and the film's placing, and DFT relaxed the lowest that it found, with the ceramic's lower half held and the film's outer layers rigid. There is no dipole correction. Each material's crystal and surface energy, and an insulator's band edges, were calculated once beforehand, and aren't among this design's timed runs.", "check_against_measurements": {"summary": "The work of adhesion was compared with published wetting, mostly read at second hand (Harding 1970, Ogino 1973, Li 1992, Gladkikh 2015, and others). Nearly all is of liquid drops, whose works were divided by 0.78, the median ratio of the liquids' measured tensions to the calculated surface energies. On 46 pairs, changes were 0.73 J/m² off, against 0.84 for predicting none, but changes of substrate alone were no better than predicting none, and Fe, Co and Ni on silica came out about 1 J/m² too low. So the least change is supported only for a change of metal. A single contact angle, fitted to all pairs, does better, at 0.60. Pairs that reacted in the laboratory were left out, though some are allowed here, such as Ti on MgO. The angle was not scored, and the height and the barrier are unchecked. Three pairs that were found later, on Y₂O₃ and BaTiO₃, were missed by 0.4 to 0.6 J/m², and leave those figures nearly as they are. Only 16 of the listed crystals were compared, so the rest are unchecked, as are films of Sb, Bi and compounds.", "properties": {"work of adhesion": {"bar": "missed, with an error in a change of 0.73 J/m² where at most 0.45 was allowed, and 73% of signs right where 80% were needed", "least_change_taken_as_resolved": "0.8 J/m²"}}, "failed": {"a work of adhesion's change between two substrates": "an error in a change of 0.68 J/m², against a bar of 0.45 and 0.60 for predicting no change"}}, "work_of_adhesion_J_per_m2": 1.45, "work_to_part_J_per_m2": 1.45, "work_to_part_before_sides_relax_J_per_m2": 2.23, "work_to_part_by_PET_MAD_J_per_m2": 1.07, "given_back_as_sides_relax_J_per_m2": {"film": 0.55, "ceramic": 0.23}, "contact_angle_degrees": 108, "metal_surface_energy_J_per_m2": 2.1, "ceramic_surface_energy_mean_of_both_faces_J_per_m2": 1.03, "first_layer_above_highest_ceramic_atom_angstrom": 2.39, "first_layer_to_nearest_ceramic_atom": {"Pt–Ba": {"least_angstrom": 2.85, "mean_angstrom": 3.27, "film_atoms": 16, "film_atoms_near_the_least": 5, "near_means_within_angstrom": 0.35}, "Pt–O": {"least_angstrom": 2.08, "mean_angstrom": 3.13, "film_atoms": 16, "film_atoms_near_the_least": 5, "near_means_within_angstrom": 0.35}}, "in_the_top_angstrom_of_a_cell_of_the_bare_face": "1 Ba and 1 O", "area_angstrom2": 107.6, "film_principal_strains": [0.0144, -0.0061], "angle_as_laid_between_film_shortest_in_plane_bond_and_face_shortest_repeat_degrees": 29.5, "k_mesh": [5, 2, 1], "electron_barrier_with_HSE06_edges_eV": 1.45, "ceramic_HSE06_gap_on_its_mesh_eV": 3.27, "barrier_range_over_the_middle_atoms_eV": 0.5, "barrier_definition": "The bulk's HSE06 conduction edge, lined up on the electrostatic potential at the slab's middle atoms, less the slab's r²SCAN+rVV10 Fermi level. The range is the span of those atoms' line-ups. That span is between single sites of a thin, relaxed slab, and isn't the mean's error. In 173 test designs the innermost atoms alone moved the mean by at most about 0.25 eV.", "bulk_HSE06_and_r2SCAN_edges_seconds_on_16_CPUs": 16, "structure_relaxed_by_PET_MAD": {"cell_angstrom": [[0.0, 5.518, 0.0], [-19.508, 0.0, 0.0], [0.0, 0.0, 28.079]], "elements": ["Ba", "Ba", "Ba", "Ba", "Ba", "O", "O", "O", "O", "O", "Ba", "Ba", "Ba", "Ba", "Ba", "O", "O", "O", "O", "O", "Ba", "Ba", "Ba", "Ba", "Ba", "O", "O", "O", "O", "O", "Ba", "Ba", "Ba", "Ba", "Ba", "O", "O", "O", "O", "O", "Ba", "Ba", "Ba", "Ba", "Ba", "O", "O", "O", "O", "O", "Pt", "Pt", "Pt", "Pt", "Pt", "Pt", "Pt", "Pt", "Pt", "Pt", "Pt", "Pt", "Pt", "Pt", "Pt", "Pt", "Pt", "Pt", "Pt", "Pt", "Pt", "Pt", "Pt", "Pt", "Pt", "Pt", "Pt", "Pt", "Pt", "Pt", "Pt", "Pt", "Pt", "Pt", "Pt", "Pt", "Pt", "Pt", "Pt", "Pt", "Pt", "Pt", "Pt", "Pt", "Pt", "Pt", "Pt", "Pt", "Pt", "Pt", "Pt", "Pt", "Pt", "Pt", "Pt", "Pt", "Pt", "Pt", "Pt", "Pt", "Pt", "Pt", "Pt", "Pt"], "positions_angstrom": [[-13.657, 2.82, 5.5], [-9.756, 2.82, 5.5], [-5.854, 2.82, 5.5], [-1.952, 2.82, 5.5], [-17.559, 2.82, 5.5], [-13.657, 5.201, 5.7], [-9.756, 5.201, 5.7], [-5.854, 5.201, 5.7], [-1.952, 5.201, 5.7], [-17.559, 5.201, 5.7], [-15.608, 0.008, 7.325], [-11.706, 0.008, 7.325], [-7.805, 0.008, 7.325], [-3.903, 0.008, 7.325], [-0.001, 0.008, 7.325], [-15.608, 2.745, 7.235], [-11.707, 2.745, 7.235], [-7.805, 2.745, 7.235], [-3.903, 2.745, 7.235], [-0.002, 2.745, 7.235], [-13.656, 2.759, 9.32], [-9.754, 2.759, 9.32], [-5.852, 2.759, 9.32], [-1.951, 2.759, 9.32], [-17.557, 2.759, 9.32], [-13.656, 0.0, 9.32], [-9.754, 0.0, 9.32], [-5.852, 0.0, 9.32], [-1.951, 0.0, 9.32], [-17.557, 0.0, 9.32], [-15.637, -0.058, 11.385], [-11.674, -0.064, 11.39], [-7.782, 0.02, 11.223], [-3.904, 0.104, 11.382], [-0.029, 0.022, 11.224], [-15.606, 2.721, 11.242], [-11.696, 2.71, 11.25], [-7.804, 2.774, 11.166], [-3.899, 2.836, 11.243], [-0.001, 2.77, 11.173], [-13.647, 2.658, 13.082], [-9.715, 2.655, 13.068], [-5.869, 2.923, 13.041], [-1.925, 2.911, 13.056], [-17.576, 2.682, 13.05], [-13.675, 5.371, 13.215], [-9.573, 5.377, 13.16], [-5.904, 5.799, 13.103], [-1.931, 5.713, 13.121], [-17.743, 5.351, 13.131], [-11.303, 6.639, 15.724], [-28.457, 5.286, 15.144], [-16.058, 6.698, 15.719], [-13.645, 5.31, 15.306], [-11.293, 9.405, 15.73], [-28.391, 7.984, 15.907], [-21.042, 5.831, 15.14], [-18.349, 5.407, 15.12], [-16.034, 9.486, 15.735], [-13.693, 8.032, 15.951], [-25.779, 5.801, 15.134], [-23.446, 4.5, 15.703], [-21.075, 8.7, 15.947], [-18.463, 8.162, 15.863], [-25.783, 8.586, 15.914], [-23.404, 7.219, 15.717], [-12.144, 7.824, 18.104], [-29.257, 6.389, 18.019], [-17.059, 7.805, 18.102], [-14.632, 6.427, 18.022], [-12.257, 5.077, 17.974], [-29.261, 9.208, 18.091], [-21.938, 7.542, 18.12], [-19.599, 6.245, 17.397], [-17.164, 5.082, 17.982], [-14.662, 9.235, 18.107], [-26.839, 7.636, 18.14], [-24.477, 6.166, 17.987], [-21.948, 4.855, 18.008], [-19.512, 9.128, 18.129], [-26.946, 4.998, 17.428], [-24.37, 8.963, 18.117], [-13.07, 9.093, 20.313], [-10.632, 7.714, 20.313], [-17.947, 9.093, 20.313], [-15.509, 7.714, 20.313], [-13.07, 6.334, 20.313], [-10.632, 4.955, 20.313], [-22.824, 9.093, 20.313], [-20.386, 7.714, 20.313], [-17.947, 6.334, 20.313], [-15.509, 4.955, 20.313], [-27.701, 9.093, 20.313], [-25.263, 7.714, 20.313], [-22.824, 6.334, 20.313], [-20.386, 4.955, 20.313], [-27.701, 6.334, 20.313], [-25.263, 4.955, 20.313], [-11.444, 6.334, 22.579], [-28.514, 4.955, 22.579], [-16.321, 6.334, 22.579], [-13.883, 4.955, 22.579], [-11.444, 9.093, 22.579], [-28.514, 7.714, 22.579], [-21.198, 6.334, 22.579], [-18.76, 4.955, 22.579], [-16.321, 9.093, 22.579], [-13.883, 7.714, 22.579], [-26.076, 6.334, 22.579], [-23.637, 4.955, 22.579], [-21.198, 9.093, 22.579], [-18.76, 7.714, 22.579], [-26.076, 9.093, 22.579], [-23.637, 7.714, 22.579]]}, "structure_relaxed_by_DFT": {"cell_angstrom": [[0.0, 5.518, 0.0], [-19.508, 0.0, 0.0], [0.0, 0.0, 28.079]], "elements": ["Ba", "Ba", "Ba", "Ba", "Ba", "O", "O", "O", "O", "O", "Ba", "Ba", "Ba", "Ba", "Ba", "O", "O", "O", "O", "O", "Ba", "Ba", "Ba", "Ba", "Ba", "O", "O", "O", "O", "O", "Ba", "Ba", "Ba", "Ba", "Ba", "O", "O", "O", "O", "O", "Ba", "Ba", "Ba", "Ba", "Ba", "O", "O", "O", "O", "O", "Pt", "Pt", "Pt", "Pt", "Pt", "Pt", "Pt", "Pt", "Pt", "Pt", "Pt", "Pt", "Pt", "Pt", "Pt", "Pt", "Pt", "Pt", "Pt", "Pt", "Pt", "Pt", "Pt", "Pt", "Pt", "Pt", "Pt", "Pt", "Pt", "Pt", "Pt", "Pt", "Pt", "Pt", "Pt", "Pt", "Pt", "Pt", "Pt", "Pt", "Pt", "Pt", "Pt", "Pt", "Pt", "Pt", "Pt", "Pt", "Pt", "Pt", "Pt", "Pt", "Pt", "Pt", "Pt", "Pt", "Pt", "Pt", "Pt", "Pt", "Pt", "Pt", "Pt", "Pt"], "positions_angstrom": [[-13.657, 2.82, 5.5], [-9.756, 2.82, 5.5], [-5.854, 2.82, 5.5], [-1.952, 2.82, 5.5], [-17.559, 2.82, 5.5], [-13.657, 5.201, 5.7], [-9.756, 5.201, 5.7], [-5.854, 5.201, 5.7], [-1.952, 5.201, 5.7], [-17.559, 5.201, 5.7], [-15.608, 0.008, 7.325], [-11.706, 0.008, 7.325], [-7.805, 0.008, 7.325], [-3.903, 0.008, 7.325], [-0.001, 0.008, 7.325], [-15.608, 2.745, 7.235], [-11.707, 2.745, 7.235], [-7.805, 2.745, 7.235], [-3.903, 2.745, 7.235], [-0.002, 2.745, 7.235], [-13.656, 2.759, 9.32], [-9.754, 2.759, 9.32], [-5.852, 2.759, 9.32], [-1.951, 2.759, 9.32], [-17.557, 2.759, 9.32], [-13.656, 0.0, 9.32], [-9.754, 0.0, 9.32], [-5.852, 0.0, 9.32], [-1.951, 0.0, 9.32], [-17.557, 0.0, 9.32], [-15.636, -0.087, 11.336], [-11.67, -0.091, 11.366], [-7.778, 0.024, 11.204], [-3.897, 0.146, 11.347], [-0.038, 0.023, 11.208], [-15.594, 2.692, 11.228], [-11.696, 2.693, 11.237], [-7.789, 2.783, 11.163], [-3.88, 2.875, 11.224], [0.018, 2.76, 11.171], [-13.64, 2.609, 13.034], [-9.695, 2.596, 13.006], [-5.839, 3.012, 12.986], [-1.908, 2.994, 13.008], [-17.562, 2.603, 13.011], [-13.712, 5.286, 13.19], [-9.532, 5.253, 13.132], [-5.948, 5.922, 13.092], [-1.918, 5.868, 13.125], [-17.851, 5.235, 13.141], [-11.308, 6.479, 15.679], [-28.43, 5.112, 15.136], [-16.092, 6.516, 15.7], [-13.684, 5.149, 15.316], [-11.316, 9.237, 15.702], [-28.41, 7.794, 15.835], [-21.007, 6.075, 15.17], [-18.389, 5.247, 15.152], [-16.125, 9.282, 15.732], [-13.734, 7.864, 15.872], [-25.812, 6.0, 15.146], [-23.472, 4.734, 15.693], [-21.126, 8.948, 15.87], [-18.636, 7.955, 15.77], [-25.924, 8.822, 15.82], [-23.474, 7.469, 15.712], [-12.141, 7.786, 18.002], [-29.284, 6.36, 17.964], [-17.061, 7.782, 17.975], [-14.632, 6.365, 17.963], [-12.248, 5.032, 17.89], [-29.22, 9.182, 17.96], [-21.906, 7.593, 17.982], [-19.604, 6.207, 17.519], [-17.164, 5.055, 17.899], [-14.627, 9.191, 17.988], [-26.817, 7.683, 18.027], [-24.497, 6.199, 17.893], [-21.976, 4.914, 17.97], [-19.499, 9.098, 18.013], [-26.962, 5.067, 17.48], [-24.362, 8.987, 17.992], [-13.045, 9.094, 20.191], [-10.606, 7.714, 20.191], [-17.922, 9.094, 20.191], [-15.484, 7.714, 20.191], [-13.045, 6.335, 20.191], [-10.606, 4.955, 20.191], [-22.799, 9.094, 20.191], [-20.361, 7.714, 20.191], [-17.922, 6.335, 20.191], [-15.484, 4.955, 20.191], [-27.676, 9.094, 20.191], [-25.238, 7.714, 20.191], [-22.799, 6.335, 20.191], [-20.361, 4.955, 20.191], [-27.676, 6.335, 20.191], [-25.238, 4.955, 20.191], [-11.419, 6.335, 22.458], [-28.489, 4.955, 22.458], [-16.296, 6.335, 22.458], [-13.858, 4.955, 22.458], [-11.419, 9.094, 22.458], [-28.489, 7.714, 22.458], [-21.173, 6.335, 22.458], [-18.735, 4.955, 22.458], [-16.296, 9.094, 22.458], [-13.858, 7.714, 22.458], [-26.05, 6.335, 22.458], [-23.612, 4.955, 22.458], [-21.173, 9.094, 22.458], [-18.735, 7.714, 22.458], [-26.05, 9.094, 22.458], [-23.612, 7.714, 22.458]]}, "run_times": ["search of a film's placings with PET-MAD (114 atoms): 181 s on 16 vCPUs (AMD EPYC).", "r²SCAN+rVV10 relaxation of a slab, 5 runs (50 to 114 atoms): 42 to 777 s each on 16 vCPUs (AMD EPYC).", "r²SCAN+rVV10 levels of a slab (114 atoms): 194 s on 16 vCPUs (AMD EPYC)."]}